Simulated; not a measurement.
{"formula": "Li2VSiO5", "space_group": "P4/nmm", "property": "lattice thermal conductivity", "of": {"temperature_K": 600}, "method": {"name": "the phonons' Boltzmann equation with three-phonon, four-phonon and isotope scattering but none by spins, and wave-like tunnelling between branches, on forces from r²SCAN+U", "program": "The DFT code, phono3py 4.13 and FourPhonon 1.3, with our own scripts for the force constants", "known_error": "In our tests near 300 K, some in PBEsol, crystals that were too anharmonic for this method or had imaginary modes came out at 0.3 to 4 times the measured value."}, "notes": ["An element's sites are numbered in the order in which the structure lists them.", "Wavevectors q are in the reciprocal axes of the conventional cell.", "The remaining notes are on the crystal's structure and ground state.", "r²SCAN+U can choose the wrong magnetic order, or give one to a crystal that really has none.", "A U can give moments to a compound with one d electron that really has none, as it does the metal SrVO₃, and VO₂, whose ions really pair."], "caution": "Some of these results are doubtful; see the notes after them.", "values": {"conductivity_W_per_m_K": null}, "structure": {"origin_choice": 2, "cell": {"a": 6.339, "c": 4.455}, "sites": [["Li", "4d", 0, 0, 0], ["V", "2c", 0.25, 0.25, 0.4164], ["Si", "2b", 0.75, 0.25, 0.5], ["O", "2c", 0.25, 0.25, 0.784], ["O", "8i", 0.25, 0.5438, 0.2814]], "relaxed_in": "r²SCAN+U (U = 1 eV on V)", "starting_structure": "a measured one from the Crystallography Open Database"}, "ground_state": {"method": "r²SCAN+U", "program": "dft", "energy_above_hull_meV_per_atom": 0, "magnetic_order": "antiferromagnetic"}, "notes_on_the_results": {"notes": ["The conductivity isn't settled, since the calculation gives its phonons a mean width of 21.6% of their frequencies, counting none as over 100%, which is too wide for the method, whose limit is 8%. That width may be the method's error, since the crystal has stiff bonds, with phonons up to 1062 cm⁻¹, and where such bonds swing, as in a molecular ion, this method can overstate four-phonon scattering. Without four-phonon scattering, whose calculated rates are unsure once they are so high, the mean width would be 5.8%. The fitted force constants give no imaginary phonon.", "The solution itself came to 1.62 W/(m K), as a mean over directions. That and the figures below may be far off, and count as no values. In our tests, crystals that were too anharmonic mostly came out at 0.4 to 0.9 times their measured conductivities, but CuI at 4 times. The force constants were fitted to the forces in 34 randomly displaced supercells, with Born charges found by perturbation theory with PBEsol+U, on the crystal as relaxed in that, with a U of 2.4 eV on V.", "By direction, the solution came to 1.75 W/(m K) in the plane of a and b, and 1.36 along c.", "The forces are those of the antiferromagnetic state that was calculated, at 0 K. Its spins or orbitals then have less symmetry than the crystal, so the fit averages the force constants over their domains, and misses the harmonic forces by 0.4%. Heat that the spins carry is left out, and so is their scattering of phonons. That scattering would lower the lattice's part, above all where the spins are disordered. In our test at 300 K, MnF₂, MnO and MnTe, and NiO and Fe₂O₃ with a U, came out at 0.7 to 1.4 times their measured conductivities, but Cr₂O₃ at 3.4 times.", "The heat capacity is 3.70 MJ/(m³ K). In displacements as large as classical thermal motion's, the cubic forces are 21% of the harmonic ones. The strongest bonds set that figure, which says little of a loosely held atom. Over all the modes, most of which carry little heat, the phonons' widths are on average 21.6% of their frequencies, and would be 5.8% without four-phonon scattering. Four-phonon collisions make 44% of the scattering of those that carry the heat.", "Half of the heat is carried by phonons below 235 cm⁻¹, and nine tenths below 628, in a spectrum that reaches 1062 and whose widest gap runs from 672 to 867. Half is carried by free paths of over 0.63 nm, in modes that hold 5.6% of the heat capacity. Half is carried by phonons that are faster than 2.6 km/s, and half by those that live longer than 0.30 ps. These medians follow whichever modes still carry the heat, so more scattering can raise them.", "By frequency, in steps of 100 cm⁻¹ from zero, the shares of the heat are 31, 13, 13, 10, 10, 10, 7, 0 and 1%, with 4% above 900. By branch, counted from the lowest at each wavevector, the first 6 carry 19, 11, 4, 1, 2 and 1%, and the other 48 together 62%.", "These are the 8 modes with the largest shares of the heat on this mesh of 441 wavevectors, each with its number of equivalent wavevectors, its frequency, speed and lifetime, and their joint share: branch 1 at q = (1/7, 0, 1/9), ×8, 45 cm⁻¹, 3.8 km/s, 3.9 ps, 5.6%; branch 1 at q = (1/7, 0, 0), ×4, 35 cm⁻¹, 4.6 km/s, 4.9 ps, 5.6%; branch 1 at q = (1/7, 1/7, 1/9), ×8, 53 cm⁻¹, 3.7 km/s, 2.1 ps, 2.5%; branch 2 at q = (1/7, 1/7, 1/9), ×8, 68 cm⁻¹, 4.8 km/s, 1.2 ps, 2.4%; branch 2 at q = (1/7, 0, 1/9), ×8, 51 cm⁻¹, 4.2 km/s, 1.1 ps, 2.0%; branch 1 at q = (0, 0, 1/9), ×2, 37 cm⁻¹, 4.4 km/s, 3.5 ps, 2.0%; branch 2 at q = (0, 0, 1/9), ×2, 37 cm⁻¹, 4.4 km/s, 3.5 ps, 2.0%; branch 2 at q = (1/7, 1/7, 0), ×4, 57 cm⁻¹, 5.1 km/s, 1.5 ps, 1.8%. The modes nearest Γ also stand for the longer waves that the mesh misses, so their shares, and those of the lowest frequencies, depend on the mesh. The four-phonon rates are sampled at random, so the lifetime and share of a mode that is scattered mostly that way can be far off.", "It would be 117% higher without four-phonon scattering, the same with one isotope of each element, and the same by relaxation times. The rise without four-phonon scattering is more than those collisions' share suggests, partly since it rests on modes with little other scattering, which are sampled coarsely. Tunnelling between modes gives 57% of it, or 0.93 W/(m K), which is left out of the shares of the heat above. Our own correction for the longest sound waves, which phono3py's mesh samples poorly, gives 4% of the conductivity. In grains of 100 nm, whose walls scatter every phonon, it is 1.59 W/(m K), or 98% as much. That includes 0.93 W/(m K) of tunnelling, which was calculated again with the walls' scattering added to the modes' widths. Of the heat in those grains, tunnelling aside, half is carried below 246 cm⁻¹ and nine tenths below 630, and the lowest three branches carry 31%. With tunnelling, the conductivity within such a grain is 1.72 W/(m K) along a, 1.72 along b and 1.33 along c. Tunnelling isn't calculated again for the mean values without four-phonon scattering and with one isotope of each element, but is held at 0.93 W/(m K).", "By the fitted force constants, the lowest optical mode at Γ is 101 cm⁻¹, with 54% of its kinetic energy on Li and 44% on O (41% on O1); and the lowest mode of the waves that double the cell, at Z, is 30 cm⁻¹, moving the atoms mostly perpendicular to c, with 51% of its kinetic energy on O (36% on O1 and 15% on O2), 33% on Li and 15% on V. Under 40 cm⁻¹ the fit can be off by tens of cm⁻¹, and can hide a weak instability. A mode can be low because its atoms are heavy, so these shares needn't show which atom is held most loosely.", "At 600 K its phonons are strongly damped. Heat then also shifts their frequencies, which is left out, and can change the value by a third or more. The widths and the four-phonon share may be too high, and the conductivity too low, since the crystal has stiff bonds, with phonons up to 1062 cm⁻¹, and where such bonds swing, as in a molecular ion, this method can overstate four-phonon scattering.", "A separate calculation of its harmonic spectrum, by frozen waves, found no imaginary mode at its own wavevectors."]}, "run_times": {"this_property": ["Drawing of randomly displaced supercells: 4 s on 4 vCPUs (AMD EPYC).", "r²SCAN+U single point, 38 runs (spin-polarised): from 19 s (108 atoms, 3 k-points) to 2.5 min (180 atoms, 2×2×2 k-mesh) on 16 vCPUs (AMD EPYC), summing to 31 min.", "PBEsol+U single point, 2 runs (36 atoms, 24 k-points, spin-polarised): 14 to 17 s each on 4 vCPUs (AMD EPYC).", "PBEsol+U single point (36 atoms, 108 k-points, spin-polarised): 20 s on 16 vCPUs (AMD EPYC).", "PBEsol+U search for the lowest filling of the orbitals (36 atoms, 8 k-points, spin-polarised, light settings): 13 s on 4 vCPUs (AMD EPYC).", "PBEsol+U relaxation (36 atoms, 24 k-points, spin-polarised, 6 steps): 19 s on 16 vCPUs (AMD EPYC).", "PBEsol+U single point with band energies, 2 runs (36 atoms, 108 k-points, spin-polarised): 22 s (bands at 30 k-points) and 30 s (bands at 53 k-points) on 16 vCPUs (AMD EPYC).", "PBEsol+U DFPT permittivity and Born charges with their ground state (36 atoms, 54 k-points, further k-points of its own for the field's response, spin-polarised): 97 s on 16 vCPUs (AMD EPYC).", "phono3py and FourPhonon, phonon Boltzmann transport with three-phonon scattering and randomly sampled four-phonon processes, after a fit of force constants to given forces (18 atoms, 441 three-phonon q-points): 2.3 min on 16 vCPUs (AMD EPYC).", "Together these used 9.9 vCPU-hours."]}}